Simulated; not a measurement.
{"formula": "BaCaZn2Ge2", "space_group": "P-3m1", "property": "surface energy and work function", "of": {"face": "(1 0 -1 1)", "termination": "half a plane of Ca, with Zn at 0.40 Å beneath it as cut"}, "method": {"name": "r²SCAN on a slab", "program": "dft", "known_error": "In our r²SCAN tests, work functions were 0.2 eV too low on average and up to 0.7 (37 faces of 16 crystals), and five elements' mean surface energies within 21% of measurement; compounds' are untested."}, "notes": ["The surface stress is rough: in our test on one face of a metal, it went from 0.8 to 1.9 N/m with the mesh and the thickness.", "The cut leaves half of one plane on each side, and a face that ends in a whole plane can have very different values.", "The slab is bare and stoichiometric. A learned potential (PET-OMat) chose its cut and starting positions, from which r²SCAN relaxed it, with its middle held. A reconstruction may have been missed, and no other thickness was tried."], "caution": "Some of these results are doubtful; see the notes after them.", "structure": {"cell": {"a": 4.349, "c": 8.929}, "sites": [["Ba", "1a", 0, 0, 0], ["Ca", "1b", 0, 0, 0.5], ["Zn", "2d", "1/3", "2/3", 0.2829], ["Ge", "2d", "1/3", "2/3", 0.728]], "relaxed_in": "r²SCAN", "starting_structure": "a calculated one from the Open Quantum Materials Database", "slab": {"atoms": 60, "thickness_A": 17.4, "surface_cell": {"a": 4.35, "b": 19.38, "gamma": 90.0}}}, "values": {"surface_energy_J_per_m2": 0.85, "work_function_eV": 2.93, "tensile_surface_stress_averaged_over_directions_N_per_m": 1.1, "outer_atoms_move_out_from_slab_middle_A": {"Ca": -0.4}}, "ground_state": {"method": "r²SCAN", "program": "dft", "energy_above_hull_meV_per_atom": 0, "magnetic_order": "none"}, "notes_on_the_results": {"notes": ["Those differ slightly, which adds to the error of any difference between the runs, and can by itself fail a check.", "Relaxing forms new Zn–Ge bonds of 2.51 Å in place of severed ones.", "It moves Zn atoms by up to 1.3 Å, so the values are of a face that has rearranged, and may no longer end as it was cut.", "The cut breaks 9.5 Ba–Zn (3.56 Å), 7.1 Ca–Ge (3.23 Å), 7.1 Ca–Zn (3.17 Å), 4.7 Ba–Ge (3.49 Å) and 4.7 Zn–Ge (2.51 Å) bonds per nm², for the two new faces together.", "Another cut of this face gives 0.89 J/m², as the mean of its two sides."]}, "run_times": {"this_property": ["The learned potential PET-OMat, first guess at the structure, which DFT may not use (6 atoms): 8 s on 4 vCPUs (AMD EPYC).", "The learned potential PET-OMat, screening and relaxations of candidate slabs, 3 runs (at most 112 atoms): from 41 s (1 face) to 3.1 min (12 faces) on 16 vCPUs (AMD EPYC), summing to 4.8 min.", "r²SCAN relaxation in a fixed cell, 4 runs (cell with vacuum): from 47 s (24 atoms, 45 k-points, 5 steps) to 3.1 min (60 atoms, 18 k-points, 7 steps) on 16 vCPUs (Intel Xeon), summing to 7.1 min.", "r²SCAN single point, 5 runs: from 39 s (12 atoms, 832 k-points) to 3.4 min (60 atoms, 39 k-points, cell with vacuum) on 16 vCPUs, summing to 7.1 min.", "r²SCAN single point, 2 runs (6 atoms): 2.4 min (1,482 k-points) and 2.7 min (1,495 k-points) on 4 vCPUs (Intel Xeon).", "r²SCAN single point (24 atoms, 104 k-points, cell with vacuum): 50 s on 16 vCPUs (AMD EPYC).", "Together these used 5.6 vCPU-hours.", "These runs were for 4 cuts of its faces together."]}}